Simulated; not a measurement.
{"formula": "Rb2CuMnCl5", "space_group": "Cmc2_1", "property": "orbital make-up of the electronic states", "method": {"name": "r²SCAN+U+rVV10 (U = 1.7 eV on Mn), with Löwdin's projections of the states", "program": "our DFT code", "known_error": "In our tests on eleven compounds of Cr to Ni, VASP's U, which acts on other orbitals than our DFT code's, gave the d states 1 to 9 points more of the valence edge, in one made the lowest empty state another band's, and moved the d states' centre up by up to 0.4 eV and the anion's p down by up to 0.6 in the five where those were compared, while another choice of orbitals often changes a share by 10 to 60% of itself."}, "notes": ["Our DFT code projects the states on free atoms' orbitals, made orthogonal by Löwdin's method, and our own script averages over energy, so counts and shares are approximate.", "A shell's centre is the mean energy of the middle 80% of its filled states, over all its element's atoms, and its marks are the means around their 10% and 90% points. Its count includes its share of the bonds, so a formally empty shell has one too.", "Energies are from the valence-band top, and states are counted down to −12 eV, or −17 for Rb 4p and Cl 3p. A shell may have gaps between its marks, so its centre is a mean and needn't be a level. Weight in a distant band can pull a mark far out, and the centre too.", "The U lowers the filled states of the shell that it acts on and raises the empty ones, so these figures depend on its size.", "The shares of the highest filled and the lowest empty state are means over any states that are degenerate with them. Those within 0.3 eV can differ, since a flatter band nearby can outweigh that state.", "The rest of the states lies in shells that aren't named, such as most elements' outer s, or in no orbital, as between the atoms. Most metals' empty p shells aren't projected on, so their neighbours' counts and shares take in part of that weight.", "These states are calculated without spin–orbit coupling, which would split Rb 4p.", "The remaining notes are on the crystal's structure and ground state.", "r²SCAN binds monovalent Cu in halides too weakly against divalent Cu and the metal, by 0.3 to 0.5 eV for each Cu atom in our tests against measurement. So it makes the real CuCl, CuBr and CuI unstable, and halides with less Cu too stable.", "In our tests on five chlorides and bromides, the gap in r²SCAN with a U was up to 1.5 eV too narrow.", "r²SCAN+U+rVV10 can choose the wrong magnetic order, or give one to a crystal that really has none."], "caution": "The crystal's structure or ground state is in some doubt; see the notes after the results.", "structure": {"cell": {"a": 3.941, "b": 18.64, "c": 12.815}, "sites": [["Rb", "4a", 0, 0.1151, 0], ["Rb", "4a", 0, 0.1293, 0.3815], ["Cu", "4a", 0, 0.443, 0.2438], ["Mn", "4a", 0, 0.207, 0.6764], ["Cl", "4a", 0, 0.0692, 0.6532], ["Cl", "4a", 0, 0.2889, 0.0452], ["Cl", "4a", 0, 0.3065, 0.3114], ["Cl", "4a", 0, 0.3381, 0.6888], ["Cl", "4a", 0, 0.4979, 0.3978]], "relaxed_in": "r²SCAN+U+rVV10 (U = 1.7 eV on Mn)", "starting_structure": "a calculated one from the Alexandria database"}, "values": {"filled_shells": {"Rb 4p": {"electrons_per_atom": 6.0, "centre_eV": -10.96, "lower_mark_eV": -11.2, "upper_mark_eV": -10.8}, "Cu 3d": {"electrons_per_atom": 9.9, "centre_eV": -0.78, "lower_mark_eV": -2.6, "upper_mark_eV": -0.3}, "Mn 3d": {"electrons_per_atom": 5.2, "centre_eV": -4.72, "lower_mark_eV": -5.9, "upper_mark_eV": -2.6}, "Cl 3p": {"electrons_per_atom": 5.7, "centre_eV": -4.07, "lower_mark_eV": -5.6, "upper_mark_eV": -2.7}}, "shares_within_0.3_eV_of_the_valence_band_top_percent": {"Cu 3d": 79, "Cl 3p": 19, "the rest": 2}, "shares_within_0.3_eV_of_the_conduction_band_bottom_percent": {"Mn 3d": 80, "Cl 3p": 1, "the rest": 19}, "shares_of_the_highest_filled_state_percent": {"Cu 3d": 77, "Cl 3p": 22, "the rest": 1}, "shares_of_the_lowest_empty_state_percent": {"Mn 3d": 81, "the rest": 19}, "other_spins_edge_below_the_valence_band_top_eV": 0.0, "other_spins_edge_above_the_conduction_band_bottom_eV": 0.05, "top_and_bottom_have_opposite_spins": false}, "ground_state": {"method": "r²SCAN+U+rVV10", "program": "our DFT code", "energy_above_hull_meV_per_atom": 39, "magnetic_order": "ferromagnetic", "kind_of_order_is_decided_in_this_method": false}, "notes_on_the_results": {"notes": ["The highest energy at which Rb 4p holds most of the states is −10.66 eV, and the next band begins 4.30 eV above that.", "The remaining notes are on the crystal's structure and ground state.", "The magnetic order is undecided, since the lowest states are too close to rank with confidence."]}, "run_times": {"this_property": ["Our DFT code, r²SCAN+U+rVV10 single point with density of states (18 atoms, 147 k-points, 1,125-point k-mesh for the density of states, spin-polarised): 6.3 min on 16 vCPUs (Intel Xeon)."]}}